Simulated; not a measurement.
{"material": "amorphous Ge₁₈Se₈₂", "nominal_atomic_percent": {"Ge": 18.0, "Se": 82.0}, "how_its_cells_were_made": "A learned potential (a NEP) cooled 6 melts of about 100 atoms (starting temperature 1200 K) at 0.7 K/ps, under 0.3 GPa, and another, PET-MAD, annealed them. VASP, in r²SCAN+rVV10 without spin, then relaxed each glass's atoms and volume at 0 K. The melts were cooled under a load, which was chosen to bring six trial glasses near their measured densities. So fast a quench leaves more disorder than a real glass has, and the composition may really crystallise or unmix.", "cell": "Number 2 of 6. One cell's values scatter about the glass's.", "atoms_in_the_cell": {"Ge": 18, "Se": 82}, "structure": {"method": "A learned potential's quench, last relaxed in r²SCAN+rVV10 by our DFT code.", "cubic_cell_side_angstrom": 14.532, "positions_angstrom": {"Ge": [[9.45, 6.89, 5.12], [3.69, 9.12, 6.91], [0.1, 6.52, 9.97], [3.62, 13.26, 9.95], [11.86, 6.59, 7.84], [6.95, 13.38, 11.26], [6.64, 6.62, 11.83], [11.51, 11.07, 10.86], [2.04, 7.27, 4.31], [13.11, 1.02, 13.2], [12.29, 2.64, 1.2], [11.56, 12.85, 7.67], [11.84, 12.42, 4.62], [7.75, 4.4, 9.34], [7.57, 3.89, 5.87], [8.12, 9.92, 11.65], [10.48, 14.48, 11.01], [12.95, 7.62, 4.72]], "Se": [[2.44, 0.24, 6.56], [11.78, 4.82, 9.48], [2.46, 2.57, 6.19], [3.11, 10.93, 10.15], [0.13, 13.72, 13.25], [10.9, 7.95, 3.57], [11.14, 0.93, 0.01], [12.86, 5.57, 5.94], [6.5, 4.61, 2.43], [7.58, 13.2, 2.84], [3.4, 7.37, 1.04], [9.55, 10.23, 9.75], [7.94, 2.95, 1.31], [13.03, 11.84, 9.19], [5.93, 3.26, 4.23], [12.72, 7.44, 14.46], [10.25, 11.56, 6.16], [9.36, 0.16, 3.62], [1.7, 0.12, 10.13], [10.06, 10.89, 1.24], [3.49, 5.96, 2.94], [0.76, 3.58, 11.37], [9.6, 4.54, 4.85], [2.16, 10.59, 8.03], [8.73, 5.95, 10.89], [12.85, 2.18, 3.48], [8.09, 1.88, 7.02], [1.57, 6.24, 6.41], [6.76, 12.35, 9.11], [0.99, 4.45, 9.16], [9.66, 8.65, 12.92], [9.82, 7.67, 7.35], [8.32, 0.78, 11.69], [4.88, 11.74, 2.18], [8.23, 3.68, 13.72], [12.32, 1.47, 10.98], [13.34, 10.74, 3.83], [12.87, 14.02, 6.07], [4.91, 5.28, 10.83], [11.22, 13.67, 2.68], [5.5, 0.51, 0.66], [0.44, 14.0, 2.63], [14.03, 12.85, 0.79], [3.91, 3.54, 13.68], [2.78, 2.47, 11.85], [12.76, 5.91, 11.34], [8.72, 11.18, 3.14], [11.05, 4.66, 1.41], [13.01, 9.7, 14.1], [13.62, 9.59, 5.9], [3.64, 6.8, 7.37], [9.9, 14.07, 8.77], [10.37, 4.98, 13.78], [9.49, 3.01, 8.55], [0.06, 3.78, 3.5], [6.89, 9.63, 5.22], [0.71, 14.2, 8.03], [5.53, 8.27, 0.68], [0.03, 7.37, 3.0], [2.06, 2.62, 3.88], [5.07, 13.66, 8.11], [2.08, 7.45, 10.9], [3.86, 12.96, 3.89], [6.72, 6.44, 14.26], [8.86, 8.91, 0.55], [13.5, 8.14, 8.59], [1.61, 12.28, 3.74], [6.11, 3.26, 10.62], [13.28, 9.76, 11.77], [7.25, 7.46, 4.38], [6.1, 8.79, 11.07], [4.78, 14.21, 11.79], [0.51, 6.65, 14.23], [10.92, 12.67, 12.48], [6.7, 5.42, 7.47], [3.02, 9.42, 4.65], [4.45, 12.98, 0.23], [3.68, 2.01, 0.89], [7.35, 11.74, 12.93], [1.46, 8.35, 13.0], [14.22, 2.8, 14.37], [6.01, 9.48, 7.38]]}}, "density": {"method": "The volume that VASP's r²SCAN+rVV10 gave after the learned potential's quench.", "known_error": "It was about 4% under the measured density in 32 chalcogenide glasses and films.", "g_per_cm3": 4.21}, "thermal_conductivity": {"method": "Calculated by the harmonic theory of Allen and Feldman, in r²SCAN+rVV10 without spin, by our plane-wave PAW DFT code. That relaxed the cell's atoms again at its volume, to 0.003 eV/Å, and found its force constants by perturbation theory, at 300 eV and Γ. They were interpolated to 4×4×4 wavevectors, with the long-ranged forces of the Born charges. A mode's diffusivity sums its couplings to the others by the heat flux, and we gave that sum's delta function a Gaussian's standard deviation of 0.38 meV, which is four spacings of the lower half of the modes. The modes have Bose–Einstein statistics, and the structure is frozen at every temperature. Anharmonicity, the long free paths of sound waves, any electrons' heat and a film's interfaces are left out.", "known_error": "It usually reads low, and it failed its check on changes. For about 35 chalcogenide glasses and films at room temperature, it gave a median of about 0.75 of the measured value, and 0.6 to 1.15 for eight in ten. Most bulk selenides read about 0.7, as did Ge₂Sb₂Te₅, the best-measured film, while one laboratory's films and two Te-rich glasses mostly read high. It followed the changes among bulk Ge–Ga–Se glasses, but among like tellurides it did worse than assuming none. Other temperatures are unchecked, and many such glasses soften or crystallise below 600 K.", "at_300_k_w_per_m_k": 0.136, "along_x_y_and_z_at_300_k_w_per_m_k": [0.136, 0.116, 0.157], "by_temperature_w_per_m_k": {"100 K": 0.123, "150 K": 0.131, "200 K": 0.134, "250 K": 0.136, "300 K": 0.136, "400 K": 0.137, "500 K": 0.138, "600 K": 0.138}}, "dielectric_response": {"method": "Perturbation theory in r²SCAN+rVV10 by our DFT code, on one shifted k-point, with the ions' part from the harmonic modes at Γ. One soft mode can dominate that part in a cell.", "known_error": "These weren't checked against measurements, and defect levels in a quenched cell's gap can inflate them. In 99 chalcogenide cells the electronic constant was a median 6% above that of a method in VASP, and the static one 9%.", "electronic_dielectric_constant": 6.7, "static_dielectric_constant": 8.19, "mean_born_charges_e": {"Ge": 2.4, "Se": -0.53}}, "run_times": ["r²SCAN+rVV10 relaxation, perturbation theory with a field and Allen–Feldman sums in our DFT code (100 atoms): 965 s on 16 vCPUs (AMD EPYC)."]}